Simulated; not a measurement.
{"formula": "CaAuGe", "space_group": "Imm2", "property": "optical response and colour of a metal", "method": {"name": "r²SCAN", "program": "dft", "known_error": "In our tests on 21 metals, its reflectance near 633 nm missed the measured one by 4 percentage points in the median, but by 19 to 28 in copper, TiN and AuAl₂, and in an earlier test by 38 in VN."}, "notes": ["The spectrum is that of independent particles, without local fields or spin–orbit coupling. The free electrons' damping isn't calculated, but taken as 0.1 eV. The transitions between bands are smeared by 0.1 eV, and their lifetimes, which would smooth peaks and dips, are left out.", "A reflectance is a flat surface's at normal incidence, and the colour is that of its mirror reflection in daylight. They and ε are means over polarisations. The film is free-standing and has that mean ε, and the sunlight is AM1.5G. The sphere is far smaller than the wavelength, and a value for a range is a mean over photon energy.", "r²SCAN puts the filled d bands of Au too high, so any transitions from them begin too low, in a true metal by some tenths of an eV.", "The lowest plasmon is taken as the first energy at which ε₁ rises through zero with an ε₂ under 2, or under 5 if that zero is sharp. The strongest peak of energy loss can lie far higher. Over 8 eV ε₁ often grazes zero, so the plasmon can be many eV wide, and another zero could have counted. Its energy hasn't been tested against measurement."], "values": {"unscreened_plasma_energy_of_free_electrons_eV": 3.42, "least_unscreened_plasma_energy_over_polarisations_eV": 3.18, "polarisation_of_plasmon_and_onset": "along b", "lowest_plasmon_eV": 11.96, "interband_onset_eV": null, "reflectance_percent": {"450 nm": 51, "550 nm": 50, "633 nm": 45, "650 nm": 45}, "permittivity_at_633_nm": {"ε1": 14, "ε2": 16}, "interband_ε2": {"0.5 eV": 8.8, "0.75 eV": 13, "1 eV": 22, "1.25 eV": 17, "1.5 eV": 10, "2 eV": 16, "3 eV": 18, "5 eV": 6.2}, "colour_CIELAB": {"L*": 76, "a*": -2, "b*": -2, "C*": 3}, "sunlight_absorbed_by_an_opaque_piece_percent": 52, "daylight_through_a_10_nm_film_percent": 21, "width_of_hyperbolic_range_eV": 0.0, "absorption_of_a_small_sphere_in_water_um2_per_um3": {"400 to 700 nm": 11, "700 to 1350 nm": 5.6}, "mean_interband_ε2_from_800_to_2500_nm": 15}, "structure": {"cell": {"a": 4.54, "b": 7.076, "c": 7.831}, "sites": [["Ca", "2a", 0, 0, 0], ["Ca", "2b", 0, 0.5, 0.0655], ["Au", "4d", 0, 0.224, 0.3685], ["Ge", "4d", 0, 0.3096, 0.7009]], "relaxed_in": "r²SCAN", "starting_structure": "a calculated one from the Open Quantum Materials Database"}, "ground_state": {"method": "r²SCAN", "program": "dft", "energy_above_hull_meV_per_atom": 0, "magnetic_order": "none"}, "notes_on_the_results": {"notes": ["The free electrons' plasma energy is 3.42 eV (3.4 along a, 3.6 along b and 3.2 along c). The plasmon is given for light polarised along b, where the crystal conducts best. That polarisation's ε₁ first rises through zero at 0.83 eV, but with an ε₂ of 7.9 that is too damped to count as a plasmon. The lowest zero that is sharp, or has little loss, is the plasmon at 11.96 eV.", "Up to 8 eV, the mean ε₂ of the transitions between bands has local peaks of 22 at 1.0 eV and 22 at 2.2 eV. For light polarised along b, the ε₂ of the transitions between bands is already over 1 at 0.3 eV, the lowest energy that is looked at, so no onset is given. A clear window, in which it stays under 1 just above the plasmon, is looked for only where the plasmon lies under 5 eV.", "At 633 nm, depending on the polarisation, it reflects 45% along a, 49% along b and 42% along c, a contrast of 6 points by the unrounded values.", "Between 0.5 and 5 eV, a small sphere of it in water absorbs with its most prominent peak at 1.48 eV, where its cross-section for each volume is 7.5 μm² per μm³ and ε is 2.1 + 14i for the polarisation that absorbs most. By 5 eV that cross-section has risen further, to 86. The sphere's plasmon needs ε₁ near −3.5 and a small ε₂.", "From 2.70 eV to 3.01 eV, ε₁ is negative for one polarisation and positive for another, and that is the widest of several such stretches. But to count as hyperbolic it has to be larger in size than ε₂ in both, and no such range is 0.05 eV wide. Within that stretch it comes nearest at 2.89 eV, where ε is 0.93 + 21i along a, −4.5 + 18i along b and 5.2 + 21i along c."]}, "run_times": {"this_property": ["r²SCAN single point with independent-particle optics (6 atoms, 500 k-points, 250-point k-mesh for the optics, 91 bands, k·p interpolation between the k-points): 70 s on 4 vCPUs (AMD EPYC)."]}}